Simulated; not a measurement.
{"formula": "Ru0.5Re0.5", "space_group": "P6_3/mmc", "property": "random alloy", "of": {"alloy": "Ru1-xRex", "x": 0.5}, "method": {"name": "r²SCAN on a special quasirandom cell of 60 atoms, at 0 K and without the entropy of mixing", "program": "The DFT code, and icet 4.0 for the arrangement", "known_error": "In our tests on six alloys of two metals, the mixing energy missed the measured or fitted one by 17 meV per atom on average, and by 48 in Cu–Au."}, "notes": ["Neither end member was found to have moments, and the cell was calculated without spin.", "The distances are means over each shared site's 12 nearest atoms.", "The formation energy is relative to hcp Re and hcp Ru."], "structure": {"cell": {"a": 2.736, "c": 4.341}, "sites": [[{"Ru": 0.5, "Re": 0.5}, "2c", "1/3", "2/3", 0.25]], "relaxed_in": "r²SCAN", "starting_structure": "one between the relaxed Ru and Re, both begun in the structure of Ru, which is a measured one from the Crystallography Open Database"}, "values": {"mixing_energy_meV_per_atom": -64.7, "interaction_parameter_eV_per_shared_site": -0.259, "formation_energy_eV_per_atom": -0.065, "density_g_per_cm3": 16.94, "volume_Å3_per_atom": 14.08, "volume_above_vegards_law_percent": -0.1, "mean_nearest_neighbour_distances_Å": {"Ru–Ru": 2.7, "Ru–Re": 2.71, "Re–Re": 2.72}}, "ground_state": {"method": "r²SCAN", "program": "dft", "energy_above_hull_meV_per_atom": 32}, "notes_on_the_results": {"notes": ["Among measured and predicted phases the hull is of ReRu (Pmma), and lies 97 meV per atom below the end members in this structure, from which the mixing energy is taken.", "The mixing energy takes the end members on their usual meshes, and would be −64.1 meV per atom with them on the cell's own k-points. In our tests on small cells of metals, the k-points left errors of up to 4 meV per atom in the mixing energy.", "The structure is the supercell's average, in Ru's symmetry, and the atoms lie up to 0.06 Å from its sites. A learned potential took the relaxation's first steps, and DFT finished it.", "The crystal lies 32 meV per atom above another structure of this formula, one from Alexandria in space group Pmma. That structure has a formation energy of −0.097 eV per atom and 14.1 Å³ per atom, and is listed with 4 atoms in its primitive cell. On its own mesh of k-points, that structure's gap is zero in r²SCAN."]}, "run_times": {"this_property": ["r²SCAN single point, 8 runs (2 atoms): from 1 s (2,250 k-points, light settings) to 25 s (3,750 k-points) on 4 vCPUs (AMD EPYC), summing to 85 s.", "r²SCAN single point (60 atoms, 5×5×5 k-mesh): 8.9 min on 16 vCPUs (AMD EPYC).", "r²SCAN relaxation, 4 runs (2 atoms, 4 steps): from 11 s (3,564 k-points) to 26 s (9,216 k-points) on 4 vCPUs, summing to 75 s.", "r²SCAN relaxation (60 atoms, 4×4×4 k-mesh, 5 steps): 20 min on 16 vCPUs (AMD EPYC).", "r²SCAN single point with band energies, 2 runs (2 atoms): 5 s (1,764 k-points, bands at 502 k-points) and 9 s (2,025 k-points, bands at 549 k-points) on 4 vCPUs (AMD EPYC).", "The learned potential PET-MAD, first guess at the structure, which DFT may not use (2 atoms): 18 s on 4 vCPUs (Intel Xeon).", "The learned potential PET-MAD, relaxations of the shaken end members, with the choice of their supercell (60 atoms): 28 s on 4 vCPUs (Intel Xeon).", "icet and the learned potential PET-MAD, search for a special quasirandom structure, and its relaxation to start DFT from (60 atoms): 25 s on 4 vCPUs (Intel Xeon).", "Together these used 8.0 vCPU-hours.", "Its runs, timed or not, include those on its pure end members."]}}